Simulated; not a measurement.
{"formula": "Y4Ga3Al", "space_group": "Pmm2", "property": "Bader charges", "method": {"name": "r²SCAN, with Bader's analysis of the density", "program": "our DFT code", "known_error": "In our tests on over 100 crystals, our DFT code's and VASP's mean charges of an element differed by 0.01 e in the median, and by about 0.3 e at most, in perchlorates, where our DFT code's match a calculation with all the electrons."}, "notes": ["Sites are numbered by element in the order of the structure's list, and are given only where an element's atoms differ by 0.05 e or more.", "A Bader charge is not an oxidation state: in a salt it's usually smaller, and in an alloy it also counts how the atoms share the space.", "Our own script averages the atoms' charges, and gives any maximum of the density on a bond between two like atoms of a non-metal or metalloid to those atoms.", "Electrons between the atoms, as in an electride, count as an atom's unless the density has a maximum there."], "caution": "The crystal's structure or ground state is in some doubt; see the notes after the results.", "values": {"mean_charges_e": {"Y": 1.55, "Ga": -1.78, "Al": -0.87}, "charges_of_unlike_sites_e": {"Y1": 1.5, "Y2": 1.58, "Y3": 1.57, "Y4": 1.56, "Ga1": -1.56, "Ga2": -2.21, "Ga3": -1.57}, "mean_basin_volumes_Å3": {"Y": 18.2, "Ga": 31.2, "Al": 27.6}}, "structure": {"cell": {"a": 4.088, "b": 4.341, "c": 10.945}, "sites": [["Y", "1a", 0, 0, 0], ["Y", "1b", 0, 0.5, 0.4965], ["Y", "1c", 0.5, 0, 0.7164], ["Y", "1d", 0.5, 0.5, 0.2207], ["Ga", "1a", 0, 0, 0.286], ["Ga", "1b", 0, 0.5, 0.7817], ["Ga", "1c", 0.5, 0, 0.4327], ["Al", "1d", 0.5, 0.5, 0.9271]], "relaxed_in": "r²SCAN", "starting_structure": "a calculated one from the Alexandria database"}, "ground_state": {"method": "r²SCAN", "program": "our DFT code", "energy_above_hull_meV_per_atom": 2, "magnetic_order": "ferromagnetic"}, "notes_on_the_results": {"notes": ["The remaining notes are on the crystal's structure and ground state.", "DFT often gives a metal weak moments that the real one lacks, so this one's may not be real."]}, "run_times": {"this_property": ["Our DFT code, r²SCAN single point with Bader charges (8 atoms, 432 k-points, spin-polarised): 39 s on 16 vCPUs (AMD EPYC)."]}}